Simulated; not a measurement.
{"formula": "RbDyS2", "space_group": "R-3m", "property": "Seebeck coefficient against doping and temperature", "of": {"carriers": "holes"}, "method": {"name": "Boltzmann equation at a constant relaxation time, on HSE06's bands without spin–orbit coupling, as our own script fitted them to its levels and r²SCAN's", "program": "Our DFT code and BoltzTraP2 26.3.1", "known_error": "In our only tests with gaps over 1 eV in r²SCAN, on three oxides and TiCoSb, whose gaps reach 2.2 eV, it fell short of all 14 measured coefficients, typically by a third. Those tests were with spin–orbit coupling."}, "notes": ["BoltzTraP2 interpolated the bands from 222 k-points that symmetry leaves distinct, and misses further points near the edges by about 1 meV.", "Each mass is that of one parabolic band with as many holes and the same conductivity or Seebeck coefficient.", "The values without an axis are for grains of all orientations side by side.", "While one sign of carrier conducts, the coefficient depends on how the relaxation time changes with energy, and not on its length. The second set of values has scattering in proportion to the density of states, which in doped crystals missed measurements by more, nearly always falling short, and sometimes had the wrong sign.", "Doping only moves the Fermi level in the static crystal's bands, which is crude at 10²¹ per cm³. Phonon drag and polarons are left out, and whether the crystal can be so doped or so heated isn't calculated.", "The remaining notes are on the crystal's structure and ground state.", "Dy is calculated as trivalent, with its 4f electrons held in the core, so their moment and levels are left out. Its PAW file is pslibrary's, regenerated with an added f projector that was set by agreement with VASP.", "The gap in r²SCAN+rVV10 is usually too narrow, but the 4f levels that are left out, above all Pr's and Tb's, can really lie inside a wide gap, and make the real one narrower still."], "caution": "Some of these results are doubtful; see the notes after them.", "structure": {"cell": {"a": 4.036, "c": 22.828}, "sites": [["Rb", "3a", 0, 0, 0], ["Dy", "3b", 0, 0, 0.5], ["S", "6c", 0, 0, 0.2312]], "relaxed_in": "r²SCAN+rVV10", "starting_structure": "a measured one from the Crystallography Open Database"}, "values": {"net_doping_per_cm3": [1e+18, 1e+19, 1e+20, 1e+21], "seebeck_coefficient_microvolt_per_K": {"300 K": [563, 366, 182, 42], "600 K": [654, 456, 262, 97], "900 K": [715, 517, 322, 150]}, "seebeck_coefficient_with_scattering_by_density_of_states_microvolt_per_K": {"300 K": [498, 303, 128, 16], "600 K": [596, 398, 207, 39], "900 K": [649, 451, 255, 75]}, "seebeck_coefficient_by_axis_microvolt_per_K": {"a": {"300 K": [566, 369, 185, 40], "600 K": [655, 457, 262, 92], "900 K": [712, 514, 318, 144]}, "c": {"300 K": [525, 328, 139, 89], "600 K": [646, 449, 263, 196], "900 K": [764, 566, 376, 226]}}, "conductivity_over_relaxation_time_1e18_per_ohm_m_s": {"300 K": [0.035, 0.34, 3.3, 25], "600 K": [0.029, 0.29, 2.8, 22], "900 K": [0.024, 0.24, 2.3, 19]}, "conductivity_over_relaxation_time_by_axis_1e18_per_ohm_m_s": {"a": {"300 K": [0.048, 0.48, 4.7, 37], "600 K": [0.042, 0.42, 4.1, 31], "900 K": [0.034, 0.34, 3.3, 27]}, "c": {"300 K": [0.007, 0.069, 0.59, 2.0], "600 K": [0.0045, 0.045, 0.42, 3.4], "900 K": [0.0041, 0.041, 0.4, 4.0]}}, "fermi_level_below_the_valence_band_top_eV": {"300 K": [-0.1, -0.04, 0.03, 0.18], "600 K": [-0.27, -0.15, -0.02, 0.16], "900 K": [-0.46, -0.28, -0.1, 0.12]}, "conductivity_mass_in_electron_masses": {"300 K": [0.82, 0.82, 0.85, 1.1], "600 K": [0.96, 0.97, 0.99, 1.3], "900 K": [1.2, 1.2, 1.2, 1.5]}, "seebeck_mass_in_electron_masses": {"300 K": [1.7, 1.7, 1.8, 1.4], "600 K": [1.7, 1.7, 1.7, 1.7], "900 K": [1.9, 1.9, 1.9, 2.0]}, "highest_power_factor_over_relaxation_time_1e10_W_per_m_K2_s": {"300 K": 12, "600 K": 25, "900 K": 43}, "doping_at_that_power_factor_per_cm3": {"300 K": 2e+20, "600 K": 4e+20, "900 K": 1e+21}, "seebeck_coefficient_at_that_power_factor_microvolt_per_K": {"300 K": 140, "600 K": 164, "900 K": 150}, "gap_of_these_bands_eV": 3.19}, "ground_state": {"method": "r²SCAN+rVV10", "program": "our DFT code", "energy_above_hull_meV_per_atom": 0, "magnetic_order_without_4f_moments": "none"}, "notes_on_the_results": {"notes": ["The bands are r²SCAN's, corrected by a fit to HSE06's own levels at 58 k-points. Near the edges the fit misses a point that is left out of it by about 1 meV, on average.", "The bands have a gap of 3.19 eV, against a gap of 2.64 eV in r²SCAN. The 4f electrons of Dy are held in the core. That leaves out their moments, which would scatter the carriers, and their levels, which may lie in the gap and trap them.", "Within 0.3 eV of their top, the valence bands have maxima at Γ (one valley, shared by 2 bands) and at a point near k = (0.04, 0.04, 0) (one valley, 0.27 eV lower). Here k is in the reciprocal axes of the conventional cell. Valleys with a barrier of under 15 meV between them count as one.", "These bands leave out spin–orbit coupling, which our DFT code can't give with the PAW files that we made to hold 4f in the core. It would change the coefficient wherever it splits or moves a band's edge, and may well split the holes', which several bands share. In VASP's r²SCAN, the bands have a gap of 2.60 eV with it, and a gap of 2.66 eV without.", "The highest power factor is sought among the dopings of 10¹⁷ to 10²¹ per cm³ that give the coefficient the carriers' own sign, and leave the Fermi level within 0.5 eV of the gap. At 900 K it is still rising at one of those limits."]}, "run_times": {"this_property": ["Our DFT code, r²SCAN single point, 2 runs (4 atoms): 5 s (100 k-points) and 6 s (432 k-points) on 4 vCPUs (AMD EPYC).", "Our DFT code, r²SCAN single point with band energies, 7 runs (4 atoms, 100 k-points): from 4 s (bands at 10 k-points) to 10 s (bands at 123 k-points) on 4 vCPUs (AMD EPYC), summing to 45 s.", "Gaussian-process model of a hybrid's correction to the bands, 3 runs: 1 s each on 4 vCPUs (Intel Xeon), summing to 3 s.", "Our DFT code, HSE06 single point with band energies, 2 runs (4 atoms, 50 k-points, light settings): 58 s (bands at 20 k-points) and 67 s (bands at 28 k-points) on 16 vCPUs (AMD EPYC).", "BoltzTraP2, band interpolation and Boltzmann transport (4 atoms, 4 bands, 222 irreducible k-points): 5 s on 4 vCPUs (Intel Xeon).", "BoltzTraP2, band interpolation and search for valleys (4 atoms, 4 bands, 222 irreducible k-points): 4 s on 4 vCPUs (Intel Xeon).", "Together these used 38 vCPU-minutes."]}}